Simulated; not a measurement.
{"formula": "BaRu4As12", "space_group": "Im-3", "property": "relaxed structure and formation energy", "method": {"name": "r²SCAN", "program": "dft", "known_error": "On compounds other than oxides and halides in our tests, it missed measured formation enthalpies by 0.06 eV per atom and volumes by 1.6% on average. Its competing phases and elements may have used any of our builds. Put on one zero, their energies agreed within 0.13 meV per atom in nine of ten, but about one magnetic run in fifty ended in another state."}, "notes": ["A learned potential took the relaxation's first steps, and DFT finished it. No distortion of lower symmetry was looked for, except any that an order of spins or orbitals brings, so the crystal may be unstable against one.", "The hull is built from a list of measured and predicted phases of these elements, in the same method. Most of those were relaxed by a learned potential and then loosely by DFT, which in a few left the potential's cell as it was.", "In our tests the cohesive energies of 22 transition metals missed by 0.4 eV per atom on average, and a compound carries its elements' errors in proportion.", "The states at the Fermi level are averaged over about 0.1 eV.", "The formation energy is relative to bcc Ba, hcp Ru and black As (not its usual form).", "Our list of phases has no other structure of this formula, so none was compared.", "The relaxed crystal is itself among the listed phases, one from the Materials Project."], "structure": {"cell": {"a": 8.585}, "sites": [["Ba", "2a", 0, 0, 0], ["Ru", "8c", 0.25, 0.25, 0.25], ["As", "24g", 0, 0.1512, 0.3535]], "relaxed_in": "r²SCAN", "before_relaxation": {"source": "a calculated one from the Materials Project", "space_group": "Im-3", "cell": {"a": 8.648}, "sites": [["Ba", "2a", 0, 0, 0], ["Ru", "8c", 0.25, 0.25, 0.25], ["As", "24g", 0, 0.1524, 0.3532]]}}, "values": {"formation_energy_eV_per_atom": -0.491, "energy_above_hull_meV_per_atom": 15, "cohesive_energy_eV_per_atom": 4.12, "band_gap_eV": 0.0, "states_at_fermi_level_per_eV_per_atom": 0.25, "unenhanced_sommerfeld_coefficient_mJ_per_K2_per_mol_of_atoms": 0.58, "density_g_per_cm3": 7.56, "volume_Å3_per_atom": 18.61, "magnetic_order": "none", "dimensions_of_bonding": 3, "is_polar": false, "nearest_neighbours_Å": {"Ru–As": 2.47, "Ba–As": 3.3}, "neighbours": {"Ba": "12 As at 3.30 Å [distorted BaAs₁₂ icosahedron]", "Ru": "6 As at 2.47 Å [RuAs₆ octahedron, angles 82 to 98°]", "As": "2 Ru at 2.47 Å, 2 As at 2.52 and 2.60 Å and 1 Ba at 3.30 Å"}, "shortest_distances_of_other_pairs_Å": {"Ba–Ru": 3.72}, "lowest_mixture_of_other_formulas": [{"formula": "RuAs2", "space_group": "Pnnm", "share_of_atoms": 0.706, "formation_energy_eV_per_atom": -0.451, "structure_is_from": "the Materials Project"}, {"formula": "Ba3As14", "space_group": "P2_1/c", "share_of_atoms": 0.2, "formation_energy_eV_per_atom": -0.571, "structure_is_from": "the Materials Project"}, {"formula": "BaAs3", "space_group": "C2/m", "share_of_atoms": 0.094, "formation_energy_eV_per_atom": -0.78, "structure_is_from": "the Materials Project"}], "energy_above_that_mixture_meV_per_atom": 15}, "notes_on_the_results": {"notes": ["Through its 12 As, Ba shares faces with 8 Ru. Through its 6 As, Ru shares faces with 2 Ba, and corners with 6 Ru (Ru–As–Ru 120°).", "No moments survive from a start with parallel spins."]}, "run_times": {"relaxation_and_ground_state": ["The learned potential PET-MAD, first guess at the structure, which DFT may not use (17 atoms): 10 s on 4 vCPUs (Intel Xeon).", "r²SCAN single point, 4 runs (17 atoms): from 6 s (5×5×5 k-mesh, light settings) to 27 s (256 k-points) on 4 vCPUs (AMD EPYC), summing to 59 s.", "r²SCAN relaxation (17 atoms, 5×5×5 k-mesh, 5 steps): 8 s on 16 vCPUs (AMD EPYC).", "r²SCAN single point with band energies (17 atoms, 6×6×6 k-mesh, bands at 59 k-points): 28 s on 16 vCPUs (Intel Xeon).", "Together these used 14 vCPU-minutes."]}}